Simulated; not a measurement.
{"formula": "Rb2NiAuBr6", "space_group": "I4/mmm", "property": "magnetic ground state among collinear orders", "method": {"name": "r²SCAN+U+rVV10 (U = 2.4 eV on Ni)", "program": "dft", "known_error": "On oxides and halides with a U in our tests, it told rightly whether a magnet has a net moment or is an antiferromagnet in 158 of 184, missed measured ordered moments by 0.3 μB on average, and gave an order to 10 of 11 that really have none. Its competing phases and elements may have used any of our builds. Put on one zero, their energies agreed within 0.13 meV per atom in nine of ten, but about one magnetic run in fifty ended in another state."}, "notes": ["The moments are spins alone, and a site's is that within a sphere whose radius is about 0.4 of its atom's shortest bond.", "A label such as Br2 counts that element's sites, in the structure's order.", "The values with spin–orbit coupling rest on a further run, with no atom moved and the spins started along c. All the others leave it out.", "In our tests on five chlorides and bromides, the gap in r²SCAN with a U was up to 1.5 eV too narrow."], "caution": "Some of these results are doubtful; see the notes after them.", "values": {"magnetic_order": "antiferromagnetic", "kind_of_order_is_decided_in_this_method": true, "net_moment_μB_per_formula_unit": 0.0, "site_moments_μB": {"Ni": [1.47, -1.47], "Au": [0.26, -0.26], "Br2": [0.05, -0.05]}, "with_spin_orbit": {"sizes_of_spin_moments_μB": {"Ni": 1.47, "Au": 0.26}}, "without_it_on_the_same_k_points": {"sizes_of_spin_moments_μB": {"Ni": 1.47, "Au": 0.26}}, "list_of_orders": [{"order": "the ground state's order (spins opposed in none of the Ni–Ni pairs at 7.33 Å and all at 7.55 Å)", "energy_meV_per_magnetic_atom": -8.4}, {"order": "spins opposed in none of the Ni–Ni pairs at 7.33 Å and half at 7.55 Å", "energy_meV_per_magnetic_atom": -4.3}, {"order": "parallel spins on Ni with Au opposed", "energy_meV_per_magnetic_atom": 0}, {"order": "spins opposed in all of the Ni–Ni pairs at 7.33 Å and half at 7.55 Å", "energy_meV_per_magnetic_atom": 177}]}, "structure": {"cell": {"a": 7.332, "c": 10.984}, "sites": [["Rb", "4d", 0, 0.5, 0.25], ["Ni", "2a", 0, 0, 0], ["Au", "2b", 0, 0, 0.5], ["Br", "4e", 0, 0, 0.2195], ["Br", "8h", 0.2528, 0.2528, 0]], "relaxed_in": "r²SCAN+U+rVV10 (U = 2.4 eV on Ni)", "starting_structure": "a calculated one from the Open Quantum Materials Database"}, "ground_state": {"method": "r²SCAN+U+rVV10", "program": "dft", "energy_above_hull_meV_per_atom": 74}, "notes_on_the_results": {"notes": ["By their coarse meshes of k-points, the list's energies can be several meV off.", "Spins are parallel out to 7.33 Å, and opposed in all of the Ni–Ni pairs at 7.55 Å and in none at 10.37 Å. The spins form alternating (001) layers, 5.5 Å apart. The pairs that Br bridges at over 140° are Au–Br–Ni at 5.18 Å (180°), all opposed; and Au–Br–Ni at 5.49 Å (180°), all parallel.", "This is the lowest state found from six collinear starts. The list's distances and energies, per Ni, are from rougher runs with fewer k-points, on the structure relaxed from parallel spins. With the full k-points, and relaxed only where that promised a gain, this state lies 8.6 meV per Ni below the state whose large Ni spins are parallel. Relaxing this order promised next to no gain, so its structure is the one to which the parallel start relaxed. The list leaves out further states, from +212 up. In the list, the state at +177 is a metal.", "The electrons with a U may settle in several states, and this is the lowest that a search found in this cell."]}}